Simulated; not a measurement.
{"formula": "C12H12CdN4O5S", "space_group": "P-1", "property": "band gap", "method": {"name": "HSE06, without phonons or spin–orbit coupling, but for the values that name the coupling", "program": "dft", "known_error": "In our tests on 150 semiconductors to which it gave 1 to 4 eV, HSE06 missed the measured gap by 0.3 eV on average, and was up to about 1 eV too narrow in ionic ones."}, "notes": ["Coordinates of k are in the reciprocal axes of the conventional cell."], "values": {"band_gap_eV": 3.81, "gap_type": "direct", "valence_top_at": "zone-boundary point k = (0, 0, 0.5)", "conduction_bottom_at": "zone-boundary point k = (0, 0, 0.5)", "least_direct_gap_eV": 3.81, "band_gap_with_spin_orbit_eV": 3.81}, "structure": {"cell": {"a": 7.525, "b": 10.51, "c": 10.694, "alpha": 103.72, "beta": 101.75, "gamma": 107.35}, "sites": [["Cd", "2i", 0.2168, 0.1329, 0.2398], ["C", "2i", 0.0277, 0.156, 0.4944], ["C", "2i", 0.1965, 0.5387, 0.6404], ["C", "2i", 0.1969, 0.3448, 0.0995], ["C", "2i", 0.2303, 0.4863, 0.0863], ["C", "2i", 0.2581, 0.8745, 0.161], ["C", "2i", 0.2638, 0.733, 0.1162], ["C", "2i", 0.275, 0.2203, 0.6753], ["C", "2i", 0.3011, 0.5359, -0.009], ["C", "2i", 0.3221, 0.6767, 0.0088], ["C", "2i", 0.3408, 0.2227, 0.5652], ["C", "2i", 0.3178, 0.7692, 0.7268], ["C", "2i", 0.3877, 0.588, 0.6435], ["O", "2i", 0.1121, 0.9864, 0.8633], ["O", "2i", 0.1494, 0.3235, 0.2031], ["O", "2i", 0.2184, 0.9131, 0.2702], ["O", "2i", 0.2234, 0.2565, 0.0116], ["O", "2i", 0.2929, 0.9545, 0.0903], ["N", "2i", 0.0766, 0.1785, 0.6279], ["N", "2i", 0.1546, 0.6549, 0.6926], ["N", "2i", 0.185, 0.183, 0.4528], ["N", "2i", 0.4618, 0.7322, 0.6976], ["H", "2i", 0.0235, 0.8421, 0.3195], ["H", "2i", 0.0295, 0.6543, 0.7176], ["H", "2i", 0.121, 0.8827, 0.5686], ["H", "2i", 0.0895, 0.4338, 0.6069], ["H", "2i", 0.1462, 0.0862, 0.913], ["H", "2i", 0.1675, 0.9518, 0.9335], ["H", "2i", 0.3362, 0.4712, 0.9122], ["H", "2i", 0.3486, 0.2434, 0.7802], ["H", "2i", 0.3814, 0.7379, 0.9488], ["H", "2i", 0.3282, 0.8749, 0.7749], ["H", "2i", 0.477, 0.5304, 0.6132], ["H", "2i", 0.4877, 0.2493, 0.559], ["S", "2i", 0.1892, 0.6135, 0.1977]], "relaxed_in": "r²SCAN+rVV10", "starting_structure": "a measured one from the Crystallography Open Database"}, "ground_state": {"method": "r²SCAN+rVV10", "program": "dft", "energy_above_hull_meV_per_atom": 203, "band_gap_eV": 3.03, "magnetic_order": "none"}, "notes_on_the_results": {"notes": ["Spin–orbit coupling doesn't change the gap in r²SCAN on this structure, and so is taken not to change HSE06's.", "The remaining notes are on the crystal's structure and ground state.", "Its volume ends 5% smaller than in the measured structure from which it began. The calculation leaves out thermal and zero-point expansion."]}, "run_times": {"this_property": ["HSE06 single point with band energies (70 atoms, 12 k-points, bands at 6 k-points): 36 s on 32 vCPUs (AMD EPYC).", "r²SCAN single point, 2 runs (70 atoms): 12 s (18 k-points) and 30 s (60 k-points) on 16 vCPUs (AMD EPYC).", "r²SCAN single point with band energies, 2 runs (70 atoms, 18 k-points): 22 s (bands at 15 k-points) and 33 s (bands at 65 k-points) on 16 vCPUs (AMD EPYC).", "r²SCAN+SOC single point with band energies (70 atoms, 18 k-points, with a search for the band edges over many further k-points): 39 s on 16 vCPUs (AMD EPYC).", "Together these used 55 vCPU-minutes.", "Of these, the runs added for a study of the band edges with spin–orbit coupling (methods run: r²SCAN, r²SCAN+SOC) used 36 vCPU-minutes.", "A calculation may also rest on runs that weren't added for it."]}}